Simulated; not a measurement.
{"formula": "ZnNiFe4O8", "space_group": "R3m", "property": "effective masses", "method": {"name": "r²SCAN+U without spin–orbit coupling or phonons, as the bare bands' conductivity masses, averaged over each edge's carriers at 300 K", "program": "The DFT code and BoltzTraP2 26.3.1"}, "notes": ["A carrier's mass is the harmonic mean over directions.", "The distance to the next band is the least at one k-point, among the states within 0.1 eV of the edge.", "A density-of-states mass is that of one band with both spins which would hold as many carriers.", "The moments are held in their order, which a real crystal may have lost at 300 K. Another order, even of nearly the same energy, can halve or double a heavy mass.", "These masses can depend strongly on the U, and with the same U two codes differed by a quarter in one of our tests. Real carriers in such a crystal may hop as small polarons, which are left out.", "Coordinates of k are in the reciprocal axes of the conventional cell.", "The remaining notes are on the crystal's structure and ground state.", "In our tests on oxides, the gap in r²SCAN with a U missed measured ones by 0.5 eV on average, and was about as often too wide as too narrow.", "r²SCAN+U can choose the wrong magnetic order, or give one to a crystal that really has none."], "caution": "Some of these results are doubtful; see the notes after them.", "values": {"electron_mass_mₑ": 2.6, "electron_masses_by_direction_mₑ": {"in the ab plane": 1.9, "along c": 9.1}, "electron_density_of_states_mass_mₑ": 3.1, "effective_density_of_conduction_states_at_300_K_per_cm3": 1.4e+20, "conduction_bottom_at": "Γ", "distance_to_the_next_conduction_band_of_its_spin_eV": 0.0, "distance_to_the_conduction_bottom_of_the_other_spin_eV": 0.47, "hole_mass_mₑ": 7.2, "hole_masses_by_direction_mₑ": {"in the ab plane": 10, "along c": 4.6}, "hole_density_of_states_mass_mₑ": 15, "effective_density_of_valence_states_at_300_K_per_cm3": 1.4e+21, "valence_top_at": "near k = (0, 0.24, 0.48)", "distance_to_the_next_valence_band_of_its_spin_eV": 0.0, "distance_to_the_valence_top_of_the_other_spin_eV": 0.6}, "structure": {"cell": {"a": 5.96, "c": 14.467}, "sites": [["Zn", "3a", 0, 0, 0], ["Ni", "3a", 0, 0, 0.3773], ["Fe", "3a", 0, 0, 0.7553], ["Fe", "9b", 0.1647, 0.8353, 0.2118], ["O", "3a", 0, 0, 0.136], ["O", "3a", 0, 0, 0.6223], ["O", "9b", 0.1596, 0.8404, 0.4655], ["O", "9b", 0.1783, 0.8217, 0.9555]], "relaxed_in": "r²SCAN+U (U = 2.4 eV on Ni and 2.5 eV on Fe)", "starting_structure": "a calculated one from the Materials Project"}, "ground_state": {"method": "r²SCAN+U", "program": "dft", "energy_above_hull_meV_per_atom": 8, "magnetic_order": "ferrimagnetic"}, "notes_on_the_results": {"notes": ["Two bands of one spin meet at the conduction bottom.", "The remaining notes are on the crystal's structure and ground state.", "Learned potentials relaxed some other structures of this formula and put them higher, and DFT didn't calculate them, so one may still be lower."], "on_the_method": {"known_error": "We have no test on magnets or on bands as narrow as its holes', whose masses depend strongly on the functional and the U, and whose real carriers often hop as small polarons."}}, "run_times": {"this_property": ["r²SCAN+U single point with band energies, 7 runs (14 atoms, 7×7×7 k-mesh, spin-polarised): from 35 s (bands at 1 k-point) to 1.7 min (bands at 320 k-points) on 16 vCPUs, summing to 7.8 min.", "BoltzTraP2, band interpolation and Boltzmann transport (14 atoms, 11 bands, 600 irreducible k-points): 28 s on 4 vCPUs (AMD EPYC).", "Together these used 2.1 vCPU-hours."]}}